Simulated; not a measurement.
{"formula": "YAlTe3", "space_group": "Ama2", "property": "infrared spectrum", "method": {"name": "r²SCAN+rVV10, from the harmonic vibrations at Γ and the Born charges, with the response to a field in r²SCAN", "program": "dft", "known_error": "In our tests of r²SCAN on 200 measured infrared and Raman lines of 41 crystals, half of the frequencies were within 1.6% and nine in ten within 7%, soft ones worst, but no intensity was compared with a measurement."}, "notes": ["By symmetry, the optical modes are 5A2, seen in Raman spectra alone; and 9A1 + 4B1 + 9B2, seen in both Raman and infrared spectra.", "Only a few kinds of bond are examined in naming a mode's motion, so it may also stretch others.", "The lines are at their harmonic, transverse frequencies. Stability away from Γ wasn't calculated. Intensities are areas, averaged over directions and for a mole of the formula as it's written. A relative one has the largest as 100, and is null where symmetry forbids the line. Brackets give the direction of the field that is absorbed. Only the main shares of the kinetic energy are given.", "The values leave out spin–orbit coupling.", "The remaining notes are on the crystal's structure and ground state.", "The gap in r²SCAN+rVV10 is typically 20 to 30% too narrow, by our tests.", "With spin–orbit coupling a gap in r²SCAN+rVV10 is usually too narrow, so it needn't be nearer the real one than the gap without."], "caution": "Some of these results are doubtful; see the notes after them.", "values": {"infrared_active_lines": 22, "strongest_line_cm-1": 336, "its_intensity_km_per_mol": 340, "total_intensity_km_per_mol": 1376, "highest_polar_longitudinal_frequency_cm-1": 357, "lines": [{"frequency_cm-1": 26, "symmetry": "A2", "relative_intensity": null, "raman_active": true, "kinetic_energy": "Te 75%, Y 22%"}, {"frequency_cm-1": 34, "symmetry": "B2 (∥ b)", "relative_intensity": 0, "raman_active": true, "kinetic_energy": "Te 83%"}, {"frequency_cm-1": 50, "symmetry": "A1 (∥ c)", "relative_intensity": 0, "raman_active": true, "kinetic_energy": "Te 90%"}, {"frequency_cm-1": 53, "symmetry": "A1 (∥ c)", "relative_intensity": 0, "raman_active": true, "kinetic_energy": "Te 88%"}, {"frequency_cm-1": 58, "symmetry": "B2 (∥ b)", "relative_intensity": 0, "raman_active": true, "kinetic_energy": "Te 85%"}, {"frequency_cm-1": 60, "symmetry": "B1 (∥ a)", "relative_intensity": 0, "raman_active": true, "kinetic_energy": "Te 81%"}, {"frequency_cm-1": 62, "symmetry": "A2", "relative_intensity": null, "raman_active": true, "kinetic_energy": "Te 81%"}, {"frequency_cm-1": 73, "symmetry": "B2 (∥ b)", "relative_intensity": 1, "raman_active": true, "kinetic_energy": "Te 87%"}, {"frequency_cm-1": 82, "symmetry": "A1 (∥ c)", "relative_intensity": 1, "raman_active": true, "kinetic_energy": "Te 65%, Y 33%"}, {"frequency_cm-1": 85, "symmetry": "B1 (∥ a)", "relative_intensity": 1, "raman_active": true, "kinetic_energy": "Te 98%"}, {"frequency_cm-1": 87, "symmetry": "A2", "relative_intensity": null, "raman_active": true, "kinetic_energy": "Te 99%"}, {"frequency_cm-1": 109, "symmetry": "A1 (∥ c)", "relative_intensity": 5, "raman_active": true, "kinetic_energy": "Te 84%"}, {"frequency_cm-1": 124, "symmetry": "A1 (∥ c)", "relative_intensity": 10, "raman_active": true, "kinetic_energy": "Te 84%"}, {"frequency_cm-1": 126, "symmetry": "B2 (∥ b)", "relative_intensity": 0, "raman_active": true, "kinetic_energy": "Te 88%"}, {"frequency_cm-1": 134, "symmetry": "B2 (∥ b)", "relative_intensity": 0, "raman_active": true, "kinetic_energy": "Te 95%"}, {"frequency_cm-1": 139, "symmetry": "B1 (∥ a)", "relative_intensity": 74, "raman_active": true, "kinetic_energy": "Y 71%, Te 29%"}, {"frequency_cm-1": 140, "symmetry": "A2", "relative_intensity": null, "raman_active": true, "kinetic_energy": "Y 71%, Te 29%"}, {"frequency_cm-1": 158, "symmetry": "B2 (∥ b)", "relative_intensity": 8, "raman_active": true, "kinetic_energy": "Y 76%, Te 23%"}, {"frequency_cm-1": 160, "symmetry": "A1 (∥ c)", "relative_intensity": 44, "raman_active": true, "kinetic_energy": "Te 54%, Y 45%"}, {"frequency_cm-1": 182, "symmetry": "A1 (∥ c)", "relative_intensity": 30, "raman_active": true, "kinetic_energy": "Y 62%, Te 36%"}, {"frequency_cm-1": 184, "symmetry": "B2 (∥ b)", "relative_intensity": 10, "raman_active": true, "kinetic_energy": "Y 59%, Te 39%"}, {"frequency_cm-1": 252, "symmetry": "B1 (∥ a)", "relative_intensity": 88, "raman_active": true, "kinetic_energy": "Al 84%, Te 16%", "motion": "stretches Al–Te"}, {"frequency_cm-1": 254, "symmetry": "A2", "relative_intensity": null, "raman_active": true, "kinetic_energy": "Al 83%, Te 17%", "motion": "stretches Al–Te"}, {"frequency_cm-1": 292, "symmetry": "B2 (∥ b)", "relative_intensity": 31, "raman_active": true, "kinetic_energy": "Al 84%", "motion": "stretches Al–Te"}, {"frequency_cm-1": 301, "symmetry": "A1 (∥ c)", "relative_intensity": 0, "raman_active": true, "kinetic_energy": "Al 84%", "motion": "stretches Al–Te"}, {"frequency_cm-1": 336, "symmetry": "A1 (∥ c)", "relative_intensity": 100, "raman_active": true, "kinetic_energy": "Al 90%", "motion": "stretches Al–Te"}, {"frequency_cm-1": 339, "symmetry": "B2 (∥ b)", "relative_intensity": 0, "raman_active": true, "kinetic_energy": "Al 89%", "motion": "stretches Al–Te"}]}, "structure": {"cell": {"a": 4.271, "b": 23.837, "c": 7.096}, "sites": [["Y", "4b", 0.25, 0.1685, 0], ["Al", "4b", 0.25, 0.3772, 0.0767], ["Te", "4b", 0.25, 0.0705, 0.7181], ["Te", "4b", 0.25, 0.2771, 0.24], ["Te", "4b", 0.25, 0.393, 0.7169]], "relaxed_in": "r²SCAN+rVV10", "starting_structure": "a calculated one from the Alexandria database"}, "ground_state": {"method": "r²SCAN+rVV10", "program": "dft", "energy_above_hull_meV_per_atom": 38, "magnetic_order": "none"}, "notes_on_the_results": {"notes": ["The second strongest line, at 252 cm⁻¹, is 88% as strong as the strongest, so a small error could make them change places.", "The Born charges, as means over directions and each element's atoms, are 3.48 for Y, 2.32 for Al and −1.94 for Te. A line's dipole needn't follow from the mean Born charges, since their principal values run from 2.28 to 4.10 for Y, from 1.30 to 3.03 for Al and from −3.11 to −0.68 for Te.", "In this method a strain lowers the structure's energy, so it is mechanically unstable, and these values are for it undistorted."]}, "run_times": {"this_property": ["r²SCAN+rVV10 finite-difference Γ-point phonons with their ground state (10 atoms, 60 k-points): 89 s on 16 vCPUs (AMD EPYC).", "r²SCAN DFPT permittivity and Born charges with their ground state (10 atoms, 60 k-points, 180-point k-mesh for the density and further k-points of its own for the field's response): 84 s on 16 vCPUs (AMD EPYC).", "Together these used 46 vCPU-minutes."]}}